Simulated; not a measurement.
{"formula": "La6YS8", "space_group": "Fm-3m", "property": "plasma frequency and Fermi velocity", "method": {"name": "r²SCAN+rVV10", "program": "The DFT code and BoltzTraP2 26.3.1", "known_error": "In our tests on 28 metals, its plasma frequencies missed the measured ones by 13% in the median and were mostly too high, most of all in the magnets Fe and FeSn, at 1.7 and 2.6 times the measured."}, "notes": ["BoltzTraP2 interpolated the bands from 2456 irreducible k-points. The sums over the Fermi surface are at 300 K, without spin–orbit coupling. The plasma frequency is Drude's, unscreened. All electrons are taken to have one mean free path λ, which isn't calculated. Correlations that make electrons heavier are left out."], "structure": {"cell": {"a": 11.664}, "sites": [["La", "24d", 0, 0.25, 0.25], ["Y", "4a", 0, 0, 0], ["S", "8c", 0.25, 0.25, 0.25], ["S", "24e", 0.238, 0, 0]], "relaxed_in": "r²SCAN+rVV10", "starting_structure": "a calculated one from the Alexandria database"}, "values": {"plasma_frequency_eV": 3.55, "rms_fermi_velocity_1e5_m_per_s": 5.83, "resistivity_times_mean_free_path_1e-16_ohm_m2": 24.7}, "ground_state": {"method": "r²SCAN+rVV10", "program": "dft", "energy_above_hull_meV_per_atom": 34, "magnetic_order": "none"}, "notes_on_the_results": {"notes": ["On their own k-mesh, these sums have 0.38 states per eV and atom at the Fermi level."]}, "run_times": {"this_property": ["r²SCAN+rVV10 single point with band energies, 14 runs (15 atoms, 5×5×5 k-mesh): from 9 s (bands at 29 k-points) to 93 s (bands at 1,228 k-points) on 16 vCPUs (AMD EPYC), summing to 8.3 min.", "BoltzTraP2, band interpolation and Boltzmann transport, 7 runs (15 atoms, 6 bands): from 4 s (16 irreducible k-points) to 84 s (2,456 irreducible k-points) on 4 vCPUs (AMD EPYC), summing to 2.1 min.", "Together these used 2.4 vCPU-hours."]}}